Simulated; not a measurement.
{"formula": "Cs2SnBr6", "space_group": "Fm-3m", "property": "Bader charges", "method": {"name": "r²SCAN+rVV10, with Bader's analysis of the density", "program": "our DFT code", "known_error": "In our tests on over 100 crystals, our DFT code's and VASP's mean charges of an element differed by 0.01 e in the median, and by about 0.3 e at most, in perchlorates, where our DFT code's match a calculation with all the electrons."}, "notes": ["A Bader charge is not an oxidation state: in a salt it's usually smaller, and in an alloy it also counts how the atoms share the space.", "Our own script averages the atoms' charges, and gives any maximum of the density on a bond between two like atoms of a non-metal or metalloid to those atoms.", "The values leave out spin–orbit coupling.", "The remaining notes are on the crystal's structure and ground state.", "The gap of a halide in r²SCAN+rVV10 is typically 25 to 35% too narrow, by our tests."], "structure": {"cell": {"a": 10.778}, "sites": [["Cs", "8c", 0.25, 0.25, 0.25], ["Sn", "4a", 0, 0, 0], ["Br", "24e", 0.2434, 0, 0]], "relaxed_in": "r²SCAN+rVV10", "starting_structure": "a calculated one from the Materials Project"}, "values": {"mean_charges_e": {"Cs": 0.86, "Sn": 1.79, "Br": -0.58}, "mean_basin_volumes_Å3": {"Cs": 37.2, "Sn": 14.5, "Br": 37.3}}, "ground_state": {"method": "r²SCAN+rVV10", "program": "our DFT code", "energy_above_hull_meV_per_atom": 0, "magnetic_order": "none"}, "run_times": {"this_property": ["Our DFT code, r²SCAN+rVV10 single point with Bader charges (9 atoms, 5×5×5 k-mesh): 11 s on 4 vCPUs (AMD EPYC)."]}}